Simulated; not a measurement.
{"formula": "YRh2Sn", "space_group": "Fm-3m", "property": "magnetic ground state among collinear orders", "method": {"name": "r²SCAN", "program": "dft", "known_error": "On metals with no moment on V to Ni or in an f shell in our tests, it told rightly whether a magnet has a net moment or is an antiferromagnet in 4 of 7, gave moments to 7 of 18 that have no magnetic order, and made weak magnets' moments several times too large. Its competing phases and elements may have used any of our builds. Put on one zero, their energies agreed within 0.13 meV per atom in nine of ten, but about one magnetic run in fifty ended in another state."}, "notes": ["The moments are spins alone, and a site's is that within a sphere whose radius is about 0.4 of its atom's shortest bond.", "The values with spin–orbit coupling rest on a further run, with no atom moved and the spins started along c. All the others leave it out.", "The polarisation is averaged over about 0.1 eV.", "The magnetic orders were compared without spin–orbit coupling, which is strong on Rh, and can change which is lowest."], "caution": "Some of these results are doubtful; see the notes after them.", "values": {"magnetic_order": "ferromagnetic", "kind_of_order_is_decided_in_this_method": true, "net_moment_μB_per_formula_unit": 0.77, "magnetisation_T": 0.12, "site_moments_μB": {"Rh": 0.38, "Sn": 0.03}, "spin_polarisation_at_fermi_level_percent": 18, "with_spin_orbit": {"sizes_of_spin_moments_μB": {"Rh": 0.36}, "net_spin_moment_μB_per_formula_unit": 0.73}, "without_it_on_the_same_k_points": {"sizes_of_spin_moments_μB": {"Rh": 0.37}, "net_spin_moment_μB_per_formula_unit": 0.75}, "list_of_orders": [{"order": "parallel spins", "energy_meV_per_magnetic_atom": 0}, {"order": "no moments", "energy_meV_per_magnetic_atom": 11.0}]}, "structure": {"cell": {"a": 6.613}, "sites": [["Y", "4a", 0, 0, 0], ["Rh", "8c", 0.25, 0.25, 0.25], ["Sn", "4b", 0.5, 0.5, 0.5]], "relaxed_in": "r²SCAN", "starting_structure": "a calculated one from the Materials Project"}, "ground_state": {"method": "r²SCAN", "program": "dft", "energy_above_hull_meV_per_atom": 4}, "notes_on_the_results": {"notes": ["By their coarse meshes of k-points, the list's energies can be several meV off.", "DFT often gives a metal weak moments that the real one lacks, so this one's may not be real.", "This is the lowest state found from seven collinear starts. The list's distances and energies, per Rh, are from rougher runs with fewer k-points, on the structure relaxed from parallel spins. With the two compared states relaxed and with the full k-points, the best other state lies 10.9 meV per Rh higher."]}}